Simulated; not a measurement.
{"formula": "Ca2Ag3Sn4", "space_group": "Fmmm", "property": "Mössbauer parameters", "of": {"nucleus": "119Sn"}, "method": {"name": "r²SCAN", "program": "dft", "known_error": "In our tests its isomer shifts missed 27 measured ones by 0.12 mm/s on average, and its splittings were typically a quarter off, and too large for tin(II)."}, "notes": ["The parameters are for atoms at rest. Velocities are for the γ ray of 23.87 keV. The splitting has the sign of eQVzz, for the excited level's tabulated quadrupole moment Q of −132 mb (Stone, IAEA, INDC(NDS)-0833, 2021).", "The isomer shift is against CaSnO₃ or SnO₂, from the density at the nucleus by a straight line that is fitted to the measured shifts of 27 sites. How well it ranks similar crystals hasn't been tested.", "Spin–orbit coupling is left out, which can move the gradients at and beside Sn. In our tests it moved some heavy elements' by next to nothing, and Bi's in Bi₂Se₃ by over half.", "The remaining notes are on the crystal's structure and ground state.", "r²SCAN puts grey tin, the reference for Sn, about 0.1 eV per atom too far below white tin, the metal (against the real difference in Mehl et al., arXiv:2010.07168). So a metal's formation energy can be about 0.1 eV too high for each Sn atom, as our fit to measured intermetallics also finds, with a wide scatter. That changes its energy above the hull only where elemental Sn is a competing phase."], "structure": {"cell": {"a": 5.841, "b": 10.625, "c": 14.074}, "sites": [["Ca", "8i", 0, 0, 0.3617], ["Ag", "4a", 0, 0, 0], ["Ag", "8e", 0.25, 0.25, 0], ["Sn", "16m", 0, 0.1633, 0.1627]], "relaxed_in": "r²SCAN", "starting_structure": "a calculated one from the Alexandria database"}, "values": {"sites": {"Sn": {"isomer_shift_mm_per_s": 2.36, "quadrupole_splitting_mm_per_s": 0.68, "Vzz_1e21_V_per_m2": -8.07, "asymmetry": 0.36, "Vzz_axis": "at 31° to its shortest bond (to Ag)"}}}, "ground_state": {"method": "r²SCAN", "program": "dft", "energy_above_hull_meV_per_atom": 130, "magnetic_order": "none"}, "notes_on_the_results": {"notes": ["By Löwdin's projections, Sn's valence shell holds 1.59 s and 2.87 p electrons, of which the p orbital along the axis of Vzz holds 1.05 electrons, and the two across it 0.91 each on average. These counts move charge from anions to cations, so they compare only between sites with like neighbours, and to about 0.03 electron. In our tests an imbalance of under 0.2 electron followed the gradient poorly. In a few test crystals an s electron was worth about +3.6 mm/s of shift, and a p electron −0.4."]}, "run_times": {"this_property": ["r²SCAN single point with electric field gradients, 2 runs (9 atoms): 15 s (864 k-points) and 22 s (1,920 k-points) on 16 vCPUs (AMD EPYC).", "r²SCAN single point (9 atoms, 480 k-points): 51 s on 4 vCPUs (Intel Xeon).", "Together these used 13 vCPU-minutes."]}}